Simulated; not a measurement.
{"formula": "LiMg(NH3)2(BH4)3", "space_group": "P6_3/m", "property": "surface energy and band edges", "of": {"face": "(1 1 -2 1)", "terminations": ["H (out of 4 H), with H at 0.11 Å, H (out of MgH3) at 0.38 Å, H (out of H2B) at 0.53 Å, H3B (out of H4B) at 0.75 Å, H (out of H2B) at 0.95 Å, LiNH (out of LiN2H2) at 1.17 Å, H2B at 1.43 Å, HB (out of H4B) at 1.59 Å, H2B at 1.83 Å, MgH3 at 2.07 Å and 4 H at 2.38 Å beneath it as cut", "H, with 3 H (out of H4B) at 0.62 Å, NH (out of LiN2H2) at 1.06 Å, HB (out of H2B) at 1.32 Å, H (out of H4B) at 1.50 Å, HB (out of H2B) at 1.72 Å, MgH2 (out of MgH3) at 1.99 Å, 3 H (out of 4 H) at 2.28 Å and H at 2.58 Å beneath it as cut"]}, "method": {"name": "r²SCAN on a slab", "program": "dft"}, "notes": ["The cut isn't flat, but goes round some atoms.", "The cut breaks 5.1 Mg–H (2.10 to 2.13 Å) and 2.5 Li–H (1.98 Å) bonds per nm², for the two new faces together.", "The slab's two sides differ, so its energy and stress are their means, and any pair of numbers is in the order of the terminations.", "The slab is bare and stoichiometric. A learned potential (PET-OMat) chose its cut.", "The remaining notes are on the crystal's structure and ground state.", "The gap in r²SCAN is typically 20 to 30% too narrow, by our tests."], "caution": "Some of these results are doubtful; see the notes after them.", "values": {"mean_surface_energy_J_per_m2": null, "ionisation_energy_eV": null, "electron_affinity_eV": null}, "structure": {"cell": {"a": 7.778, "c": 7.845}, "sites": [["Li", "2b", 0, 0, 0], ["Mg", "2c", "1/3", "2/3", 0.25], ["B", "6h", 0.0567, 0.3061, 0.25], ["N", "4f", "1/3", "2/3", 0.5205], ["H", "6h", 0.0313, 0.4496, 0.25], ["H", "6h", 0.1247, 0.7674, 0.25], ["H", "12i", 0.0221, 0.7881, 0.6216], ["H", "12i", 0.227, 0.6921, 0.5698]], "relaxed_in": "r²SCAN", "starting_structure": "a calculated one from the Open Quantum Materials Database", "slab": {"atoms": 250, "thickness_A": 17.4, "surface_cell": {"a": 11.05, "b": 11.05, "gamma": 75.1}}}, "ground_state": {"method": "r²SCAN", "program": "dft", "energy_above_hull_meV_per_atom": 0, "magnetic_order": "none"}, "notes_on_the_results": {"notes": ["As cut, the slab has an electric field inside, from a polar cut or from charge that passes between its sides, and it wasn't relaxed. Another termination of this face needn't have one. Such a field tilts a slab's levels, and makes its energy depend on its thickness. So its figures are unreliable, and none is given as a value.", "The remaining notes are on the crystal's structure and ground state.", "The crystal's relaxation began in space group P6_3 with 50 atoms in the primitive cell, and ended within 0.03 Å of the higher symmetry of space group P6_3/m."], "on_the_method": {"known_error": "None applies, since it gives no value."}}, "run_times": {"this_property": ["The learned potential PET-OMat, first guess at the structure, which DFT may not use (50 atoms): 19 s on 4 vCPUs (AMD EPYC).", "The learned potential PET-OMat, screening and relaxations of candidate slabs, 7 runs: from 7 s (at most 128 atoms) to 19 min (at most 200 atoms, 5 faces) on 16 vCPUs (AMD EPYC), summing to 53 min.", "r²SCAN relaxation in a fixed cell, 4 runs (cell with vacuum): from 45 s (100 atoms, 9 k-points, 8 steps) to 3.4 min (300 atoms, 6 k-points, 10 steps) on 16 vCPUs (AMD EPYC), summing to 8.1 min.", "r²SCAN single point, 20 runs: from 9 s (50 atoms, 28 k-points) to 4.9 min (250 atoms, 25 k-points, cell with vacuum) on 16 vCPUs (AMD EPYC), summing to 21 min.", "r²SCAN single point, 4 runs (50 atoms): from 14 s (36 k-points) to 37 s (48 k-points) on 4 vCPUs (AMD EPYC), summing to 1.7 min.", "r²SCAN single point with band energies, 2 runs (cell with vacuum): 42 s (150 atoms, 9 k-points, bands at 16 k-points) and 3.4 min (300 atoms, 6 k-points, bands at 17 k-points) on 16 vCPUs (AMD EPYC).", "r²SCAN single point with band energies (50 atoms, 3×3×3 k-mesh, bands at 1 k-point): 11 s on 4 vCPUs (AMD EPYC).", "HSE06 single point, 2 runs: 21 s (50 atoms, 3×3×3 k-mesh) and 45 s (100 atoms, 4 k-points, cell with vacuum) on 16 vCPUs (AMD EPYC).", "Together these used 23 vCPU-hours.", "These runs were for 8 cuts of its faces together."]}}